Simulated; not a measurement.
{"formula": "Sr2Au7Zn", "space_group": "P-4m2", "property": "electric field gradients and quadrupole couplings", "method": {"name": "r²SCAN", "program": "dft", "known_error": "These runs use's own PAW data, which differ from the ground state's."}, "notes": ["The gradients are for atoms at rest. Vzz is the tensor's principal value of largest size. A coupling is the size of eQVzz/h, for the isotope's tabulated quadrupole moment Q (Stone, IAEA, INDC(NDS)-0833, 2021). A site's number counts its element's sites in the structure's order.", "Spin–orbit coupling is left out, which can move the gradients at and beside Au. In our tests it moved some heavy elements' by next to nothing, and Bi's in Bi₂Se₃ by over half."], "caution": "Some of these results are doubtful; see the notes after them.", "structure": {"cell": {"a": 4.192, "c": 12.652}, "sites": [["Sr", "2g", 0, 0.5, 0.247], ["Au", "1a", 0, 0, 0], ["Au", "1b", 0.5, 0.5, 0], ["Au", "1c", 0.5, 0.5, 0.5], ["Au", "2g", 0, 0.5, 0.6392], ["Au", "2g", 0, 0.5, 0.8513], ["Zn", "1d", 0, 0, 0.5]], "relaxed_in": "r²SCAN", "starting_structure": "a calculated one from the Alexandria database"}, "values": {"sites": {"Sr": {"Vzz_1e21_V_per_m2": 4.38, "asymmetry": 0.09, "isotope": "87Sr", "quadrupole_coupling_size_MHz": 32.3, "highest_NQR_line_MHz": 5.38}, "Au1": {"Vzz_1e21_V_per_m2": 9.41, "asymmetry": 0.0, "Vzz_axis": "along c", "isotope": "197Au", "quadrupole_coupling_size_MHz": 124, "highest_NQR_line_MHz": 62.2}, "Au2": {"Vzz_1e21_V_per_m2": 8.97, "asymmetry": 0.0, "Vzz_axis": "along c", "isotope": "197Au", "quadrupole_coupling_size_MHz": 119, "highest_NQR_line_MHz": 59.3}, "Au3": {"Vzz_1e21_V_per_m2": 2.15, "asymmetry": 0.0, "Vzz_axis": "along c", "isotope": "197Au", "quadrupole_coupling_size_MHz": 28.4, "highest_NQR_line_MHz": 14.2}, "Au4": {"Vzz_1e21_V_per_m2": -26.7, "asymmetry": 0.54, "Vzz_axis": "along c (towards a neighbouring Au)", "isotope": "197Au", "quadrupole_coupling_size_MHz": 353, "highest_NQR_line_MHz": 185}, "Au5": {"Vzz_1e21_V_per_m2": -28.8, "asymmetry": 0.04, "Vzz_axis": "along c (towards a neighbouring Au)", "isotope": "197Au", "quadrupole_coupling_size_MHz": 381, "highest_NQR_line_MHz": 190}, "Zn": {"Vzz_1e21_V_per_m2": 0.96, "asymmetry": 0.0, "isotope": "67Zn", "quadrupole_coupling_size_MHz": 2.83, "highest_NQR_line_MHz": 0.85}}}, "ground_state": {"method": "r²SCAN", "program": "dft", "energy_above_hull_meV_per_atom": 77, "magnetic_order": "none"}, "notes_on_the_results": {"notes": ["At Au3, a coarser mesh of k-points changes the gradient by 14%.", "By Löwdin's projections in the DFT code, Au1's d orbitals hold 9.77 electrons, and dxy + dx²−y² − (dxz + dyz)/2 − dz² is 0.00, with z along the axis of Vzz; Au4's d orbitals hold 9.74 electrons, and dxy + dx²−y² − (dxz + dyz)/2 − dz² is +0.02, with z along the axis of Vzz; Au5's d orbitals hold 9.72 electrons, and dxy + dx²−y² − (dxz + dyz)/2 − dz² is +0.02, with z along the axis of Vzz. These counts move charge from anions to cations, so they compare only between sites with like neighbours, and to about 0.03 electron. A positive imbalance makes Vzz more positive, but uneven p orbitals, which aren't counted, often outweigh it.", "The gradient at Au1, Au2, Au3, Au4 and Au5 is less sure than the known error says. Those of linear gold(I) were 11 to 38% too small, and those of square-planar gold(III) up to 1.9 mm/s off, most of all where the measured one is near zero.", "At Sr and Zn, a coarser mesh of k-points may change the gradient by up to a quarter, or by 0.04 × 10²¹ V/m² where it is small."]}, "run_times": {"this_property": ["r²SCAN single point with electric field gradients (10 atoms, 1,800 k-points): 3.3 min on 4 vCPUs (Intel Xeon).", "r²SCAN single point with electric field gradients on a coarser k-mesh as a check (10 atoms, 864 k-points): 3.4 min on 4 vCPUs (Intel Xeon).", "r²SCAN single point (10 atoms, 392 k-points): 1.8 min on 4 vCPUs (Intel Xeon).", "Together these used 34 vCPU-minutes."]}}